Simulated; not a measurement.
{"formula": "FeCoGaAl", "space_group": "Pmmm", "property": "optical response and colour of a metal", "method": {"name": "r²SCAN", "program": "dft", "known_error": "In our tests on 21 metals, its reflectance near 633 nm missed the measured one by 4 percentage points in the median, but by 19 to 28 in copper, TiN and AuAl₂, and in an earlier test by 38 in VN."}, "notes": ["The spectrum is that of independent particles, without local fields or spin–orbit coupling. The free electrons' damping isn't calculated, but taken as 0.1 eV. The transitions between bands are smeared by 0.1 eV, and their lifetimes, which would smooth peaks and dips, are left out.", "A reflectance is a flat surface's at normal incidence, and the colour is that of its mirror reflection in daylight. They and ε are means over polarisations. The film is free-standing and has that mean ε, and the sunlight is AM1.5G. The sphere is far smaller than the wavelength, and a value for a range is a mean over photon energy.", "These are the figures of the magnetic order that is given, and can change much with that order. The plasma energy and colour can be far off if the moments are false.", "The lowest plasmon is taken as the first energy at which ε₁ rises through zero with an ε₂ under 2, or under 5 if that zero is sharp. The strongest peak of energy loss can lie far higher. Over 8 eV ε₁ often grazes zero, so the plasmon can be many eV wide, and another zero could have counted. Its energy hasn't been tested against measurement.", "The remaining notes are on the crystal's structure and ground state.", "r²SCAN puts the magnetic metals Cr, Fe and Co too low in energy beside many of their compounds, so one that has been made can seem unstable, most of all where that element is among its competing phases.", "r²SCAN can give a metal moments that are too large, or that the real one lacks, and can choose the wrong order."], "values": {"unscreened_plasma_energy_of_free_electrons_eV": 4.21, "least_unscreened_plasma_energy_over_polarisations_eV": 3.95, "polarisation_of_plasmon_and_onset": "none, as they are those of the mean ε", "lowest_plasmon_eV": 18.97, "interband_onset_eV": null, "reflectance_percent": {"450 nm": 42, "550 nm": 45, "633 nm": 50, "650 nm": 51}, "permittivity_at_633_nm": {"ε1": 0.62, "ε2": 17}, "interband_ε2": {"0.5 eV": 24, "0.75 eV": 27, "1 eV": 25, "1.25 eV": 21, "1.5 eV": 20, "2 eV": 16, "3 eV": 12, "5 eV": 9.2}, "colour_CIELAB": {"L*": 74, "a*": 3, "b*": 5, "C*": 5}, "sunlight_absorbed_by_an_opaque_piece_percent": 48, "daylight_through_a_10_nm_film_percent": 31, "width_of_hyperbolic_range_eV": 0.0, "absorption_of_a_small_sphere_in_water_um2_per_um3": {"400 to 700 nm": 17, "700 to 1350 nm": 6.2}, "mean_interband_ε2_from_800_to_2500_nm": 23}, "structure": {"cell": {"a": 2.943, "b": 4.062, "c": 4.007}, "sites": [["Fe", "1a", 0, 0, 0], ["Co", "1g", 0, 0.5, 0.5], ["Ga", "1f", 0.5, 0.5, 0], ["Al", "1d", 0.5, 0, 0.5]], "relaxed_in": "r²SCAN", "starting_structure": "a calculated one from the Alexandria database"}, "ground_state": {"method": "r²SCAN", "program": "dft", "energy_above_hull_meV_per_atom": 119, "magnetic_order": "ferrimagnetic"}, "notes_on_the_results": {"notes": ["The free electrons' plasma energy is 4.21 eV (4.3 along a, 4.3 along b and 3.9 along c). The mean ε₁ first rises through zero at 1.14 eV, but with an ε₂ of 23 that is too damped to count as a plasmon. The lowest zero that is sharp, or has little loss, is the plasmon at 18.97 eV.", "Up to 8 eV, the mean ε₂ of the transitions between bands has local peaks of 12 at 5.5 eV and 12 at 7.2 eV. It is already over 1 at 0.3 eV, the lowest energy that is looked at, so no onset is given. A clear window, in which it stays under 1 just above the plasmon, is looked for only where the plasmon lies under 5 eV.", "At 633 nm, by axis, ε is −0.44 + 16i along a, 2.7 + 17i along b and −0.43 + 17i along c. Depending on the polarisation, it reflects 51% along a, 49% along b and 52% along c, a contrast of 3 points.", "The absorption of a small sphere of it in water has no strong, clear peak between 0.5 and 5 eV. The sphere's plasmon needs ε₁ near −3.5 and a small ε₂.", "From 0.74 eV to 2.03 eV, ε₁ is negative for one polarisation and positive for another, and that is the widest of several such stretches. But to count as hyperbolic it has to be larger in size than ε₂ in both, and no such range is 0.05 eV wide. Within that stretch it comes nearest at 1.17 eV, where ε is −5.7 + 27i along a, 2.6 + 17i along b and 4.8 + 23i along c."]}, "run_times": {"this_property": ["r²SCAN single point with independent-particle optics (4 atoms, 4,224 k-points, 2,112-point k-mesh for the optics, 53 bands, k·p interpolation between the k-points, spin-polarised): 46 s on 16 vCPUs (AMD EPYC)."]}}